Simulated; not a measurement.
{"formula": "MgVSiO5", "space_group": "P1", "property": "electric field gradients and quadrupole couplings", "method": {"name": "r²SCAN+U (U = 1 eV on V)", "program": "dft", "known_error": "In our tests on 74 crystals, none a known magnet or with a U, 83 quadrupole couplings lay typically 10% from the measured ones, but small ones can be far off, and in four salts with nearly degenerate d orbitals Fe's Mössbauer splittings were mostly 1.6 to 3 times too large."}, "notes": ["The gradients are for atoms at rest. Vzz is the tensor's principal value of largest size. A coupling is the size of eQVzz/h, for the isotope's tabulated quadrupole moment Q (Stone, IAEA, INDC(NDS)-0833, 2021). A site's number counts its element's sites in the structure's order.", "The gradients are those of the magnetic state, whose order, uneven filling of the orbitals or slight distortion can give a site a gradient or an asymmetry that the structure's symmetry forbids. Where it makes a site's atoms differ, the largest is given. An NQR line leaves out the hyperfine field of that order, which would split it.", "The remaining notes are on the crystal's structure and ground state.", "r²SCAN+U can choose the wrong magnetic order, or give one to a crystal that really has none.", "A U can give moments to a compound with one d electron that really has none, as it does the metal SrVO₃, and VO₂, whose ions really pair."], "caution": "Some of these results are doubtful; see the notes after them.", "values": {"sites": {"Mg1": {"Vzz_1e21_V_per_m2": 2.62, "asymmetry": 0.48, "isotope": "25Mg", "quadrupole_coupling_size_MHz": 12.6, "highest_NQR_line_MHz": 3.63}, "Mg2": {"Vzz_1e21_V_per_m2": 1.51, "asymmetry": 0.84, "isotope": "25Mg", "quadrupole_coupling_size_MHz": 7.25, "highest_NQR_line_MHz": 1.97}, "V1": {"Vzz_1e21_V_per_m2": 6.58, "asymmetry": 0.79, "Vzz_axis": "towards a neighbouring O", "isotope": "51V", "quadrupole_coupling_size_MHz": 8.27, "highest_NQR_line_MHz": 1.65}, "V2": {"Vzz_1e21_V_per_m2": 4.58, "asymmetry": 0.64, "Vzz_axis": "towards a neighbouring O", "isotope": "51V", "quadrupole_coupling_size_MHz": 5.75, "highest_NQR_line_MHz": 1.18}, "Si1": {"Vzz_1e21_V_per_m2": 1.18, "asymmetry": 0.92}, "Si2": {"Vzz_1e21_V_per_m2": -1.64, "asymmetry": 0.69}, "O1": {"Vzz_1e21_V_per_m2": -6.46, "asymmetry": 0.54, "isotope": "17O", "quadrupole_coupling_size_MHz": 4.0, "highest_NQR_line_MHz": 1.14}, "O2": {"Vzz_1e21_V_per_m2": 6.09, "asymmetry": 0.7, "isotope": "17O", "quadrupole_coupling_size_MHz": 3.77, "highest_NQR_line_MHz": 1.05}, "O3": {"Vzz_1e21_V_per_m2": 6.44, "asymmetry": 0.4, "isotope": "17O", "quadrupole_coupling_size_MHz": 3.98, "highest_NQR_line_MHz": 1.16}, "O4": {"Vzz_1e21_V_per_m2": 5.89, "asymmetry": 0.75, "isotope": "17O", "quadrupole_coupling_size_MHz": 3.65, "highest_NQR_line_MHz": 1.0}, "O5": {"Vzz_1e21_V_per_m2": -2.05, "asymmetry": 0.56, "isotope": "17O", "quadrupole_coupling_size_MHz": 1.27, "highest_NQR_line_MHz": 0.362}, "O6": {"Vzz_1e21_V_per_m2": -4.42, "asymmetry": 0.93, "isotope": "17O", "quadrupole_coupling_size_MHz": 2.73, "highest_NQR_line_MHz": 0.731}, "O7": {"Vzz_1e21_V_per_m2": 4.78, "asymmetry": 0.98, "isotope": "17O", "quadrupole_coupling_size_MHz": 2.96, "highest_NQR_line_MHz": 0.784}, "O8": {"Vzz_1e21_V_per_m2": 1.59, "asymmetry": 0.64, "isotope": "17O", "quadrupole_coupling_size_MHz": 0.983, "highest_NQR_line_MHz": 0.276}, "O9": {"Vzz_1e21_V_per_m2": 4.87, "asymmetry": 0.68, "isotope": "17O", "quadrupole_coupling_size_MHz": 3.02, "highest_NQR_line_MHz": 0.841}, "O10": {"Vzz_1e21_V_per_m2": 5.48, "asymmetry": 0.23, "isotope": "17O", "quadrupole_coupling_size_MHz": 3.4, "highest_NQR_line_MHz": 1.01}}}, "structure": {"cell": {"a": 5.083, "b": 5.325, "c": 6.952, "alpha": 104.85, "beta": 101.59, "gamma": 107.94}, "sites": [["Mg", "1a", 0, 0, 0], ["Mg", "1a", 0.2895, 0.6078, 0.4971], ["V", "1a", 0.6307, 0.287, 0.2165], ["V", "1a", 0.6653, 0.2714, 0.7106], ["Si", "1a", 0.3446, 0.6012, 0.934], ["Si", "1a", 0.9569, 0.9516, 0.4463], ["O", "1a", 0.0712, 0.4888, 0.7217], ["O", "1a", 0.2538, 0.0436, 0.6333], ["O", "1a", 0.3334, 0.3871, 0.0665], ["O", "1a", 0.3471, 0.8992, 0.0738], ["O", "1a", 0.5449, 0.3568, 0.443], ["O", "1a", 0.63, 0.6429, 0.8505], ["O", "1a", 0.6799, 0.9262, 0.5355], ["O", "1a", 0.7517, 0.2213, 0.9415], ["O", "1a", 0.9424, 0.6478, 0.3051], ["O", "1a", 0.9531, 0.1491, 0.2986]], "relaxed_in": "r²SCAN+U (U = 1 eV on V)", "starting_structure": "a calculated one from the Materials Project"}, "ground_state": {"method": "r²SCAN+U", "program": "dft", "energy_above_hull_meV_per_atom": 46, "magnetic_order": "antiferromagnetic", "kind_of_order_is_decided_in_this_method": false}, "notes_on_the_results": {"notes": ["By Löwdin's projections, V1's d orbitals hold 3.14 electrons, and dxy + dx²−y² − (dxz + dyz)/2 − dz² is +0.51, with z along the axis of Vzz; V2's d orbitals hold 3.14 electrons, and dxy + dx²−y² − (dxz + dyz)/2 − dz² is +0.51, with z along the axis of Vzz. These counts move charge from anions to cations, so they compare only between sites with like neighbours, and to about 0.03 electron. A positive imbalance makes Vzz more positive, but uneven p orbitals, which aren't counted, often outweigh it.", "Where the asymmetry is near 1, Vzz's sign and axis say little.", "The remaining notes are on the crystal's structure and ground state.", "Learned potentials relaxed some other structures of this formula and put them higher, and DFT didn't calculate them, so one may still be lower.", "The magnetic order is undecided, since the lowest states are too close to rank with confidence.", "The gap depends on the order: in r²SCAN+U and on the same k-points, another state, with a net moment of 1.0 μB per formula unit, has a gap that is 0.08 eV narrower.", "The electrons with a U may settle in several states, and this is the lowest that a search found in this cell."]}, "run_times": {"this_property": ["r²SCAN+U single point with electric field gradients (32 atoms, 120 k-points, spin-polarised): 1.8 min on 16 vCPUs (AMD EPYC).", "r²SCAN+U single point (32 atoms, 120 k-points, spin-polarised): 2.0 min on 16 vCPUs (AMD EPYC).", "Together these used 62 vCPU-minutes."]}}